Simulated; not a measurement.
{"material": "amorphous Al₄₆Ba₃₈Hf₁₆ oxide", "nominal_atomic_percent": {"Al": 19.25, "Ba": 15.9, "Hf": 6.69, "O": 58.16}, "how_its_cells_were_made": "The learned potential PET-MAD-S 1.6 cooled 6 melts of about 104 atoms (starting temperature 3600 to 4300 K) at 79 to 94 K/ps, with its pressure corrected to DFT's, to 45% of their starting temperature, and then to 300 K in a few ps. VASP, in r²SCAN+rVV10 without spin, then relaxed each glass's atoms and volume at 0 K. Springs kept the hot anions from pairing. So fast a quench leaves more disorder than a real glass has, and the composition may really crystallise or unmix.", "cells": 6, "density": {"method": "The volume that VASP's r²SCAN+rVV10 gave after the learned potential's quench.", "known_error": "It was 4% from the measured density (root mean square) in 45 oxide glasses and dense films.", "g_per_cm3": 5.07}, "thermal_conductivity": {"method": "Calculated by the harmonic theory of Allen and Feldman, in r²SCAN+rVV10 without spin, by our plane-wave PAW DFT code. That relaxed each cell's atoms again at its volume, to 0.003 eV/Å, and found its force constants by perturbation theory, at 500 eV and Γ. They were interpolated to 4×4×4 wavevectors, with the long-ranged forces of the Born charges. A mode's diffusivity sums its couplings to the others by the heat flux, and we gave that sum's delta function a Gaussian's standard deviation of 1 to 1.1 meV, which is four spacings of the lower half of the modes. The modes have Bose–Einstein statistics, and the structure is frozen at every temperature. Anharmonicity, the long free paths of sound waves, any electrons' heat and a film's interfaces are left out.", "known_error": "It usually reads low, and it failed its check on films. For about 55 bulk oxide glasses at room temperature, it gave a median 0.8 of the measured value, and 0.65 to 1.1 for eight in ten. About a quarter of those were measured as diffusivities, which we multiplied by our own heat capacities. For 19 oxide and nitride films the median was 0.8 too, but that range was 0.5 to 1.6, and it predicted the changes between one laboratory's films no better than assuming none. In–Zn and In–Ga–Zn oxides read 0.45 to 0.75, and no oxide of Hf or Zr could be checked. Other temperatures are nearly unchecked, and the cold values can be much lower still, as Si₃N₄'s was at 100 K.", "numerical_tests": "In tests on three to fourteen oxide cells each, other k-points, a higher cutoff or HSE06 moved the value at 300 K by under 2%. Twice the atoms moved Al₂O₃'s by 2%, and SiO₂'s by −1 ± 8%. VASP's force constants, with our own sum, agreed within 3% in two cells.", "at_300_k_w_per_m_k": 0.57, "its_standard_error_over_the_cells": 0.007, "by_cell_at_300_k_w_per_m_k": {"1": 0.588, "2": 0.583, "3": 0.557, "4": 0.561, "5": 0.58, "6": 0.548}, "thermal_diffusivity_at_300_k_mm2_per_s": 0.292, "by_temperature_w_per_m_k": {"100 K": 0.31, "150 K": 0.412, "200 K": 0.483, "250 K": 0.533, "300 K": 0.57, "400 K": 0.616, "500 K": 0.642, "600 K": 0.658}}, "minimum_thermal_conductivity": {"method": "Cahill and Pohl's formula, for comparison, with the speeds of sound from Voigt's averages of VASP's r²SCAN+rVV10 elastic constants. For those a learned potential proposed how the ions follow a strain.", "known_error": "For about 75 oxides and nitrides, the value at 300 K was a median 1.0 times the measured one, and 0.7 to 1.6 for eight in ten. Such cells' Young's moduli average about a fifth under the measured ones, so the speeds are probably a tenth low.", "longitudinal_and_transverse_speeds_km_per_s": [4.37, 2.34], "at_300_k_w_per_m_k": 0.74, "at_high_temperature_w_per_m_k": 0.8}, "thermodynamics": {"method": "Our harmonic sums over the same r²SCAN+rVV10 modes of our DFT code, at constant volume.", "known_error": "They weren't checked against measurements. They leave out anharmonicity, expansion, the glass transition and the configurational entropy.", "heat_capacity_j_per_g_k": {"100 K": 0.179, "150 K": 0.251, "200 K": 0.307, "250 K": 0.351, "300 K": 0.385, "400 K": 0.429, "500 K": 0.456, "600 K": 0.472}, "vibrational_entropy_at_300_k_j_per_k_and_mole_of_atoms": 21.8, "zero_point_energy_mev_per_atom": 69.6}, "vibrations": {"method": "Our sums over the same harmonic r²SCAN+rVV10 modes and Allen–Feldman diffusivities of our DFT code, with the cells pooled. A participation ratio is 1 where all atoms share a mode's energy equally.", "known_error": "They weren't checked against measurements. In four cells of various glasses, VASP's wavenumbers agreed within about 5 cm⁻¹ (root mean square). So small a cell describes the lowest band poorly, and overstates a localised mode's participation ratio.", "columns": ["per cent of the modes", "their mean diffusivity in mm²/s", "per cent of the conductivity at 300 K", "their mean participation ratio at Γ", "per cent of the infrared intensity at Γ, by the Born charges of every cell"], "by_wavenumber_per_cm": {"0 to 100": [15.0, 0.412, 28.1, 0.17, 1.9], "100 to 200": [17.1, 0.295, 22.2, 0.32, 7.0], "200 to 300": [14.8, 0.296, 17.9, 0.37, 9.6], "300 to 400": [13.1, 0.308, 14.8, 0.36, 11.8], "400 to 500": [9.8, 0.232, 7.3, 0.31, 11.0], "500 to 600": [7.6, 0.176, 3.5, 0.2, 12.3], "600 to 700": [7.6, 0.175, 2.9, 0.2, 15.9], "700 to 800": [7.2, 0.145, 1.8, 0.15, 16.0], "800 to 900": [6.3, 0.16, 1.4, 0.1, 11.5], "900 to 1000": [1.4, 0.073, 0.1, 0.05, 2.8], "1000 to 1100": [0.1, 0.025, 0.0, 0.02, 0.3]}}, "dielectric_response": {"method": "Perturbation theory in r²SCAN+rVV10 by our DFT code, on a shifted 2×2×2 mesh, with the ions' part from the harmonic modes at Γ. One soft mode can dominate that part in a cell, so these are medians over every cell.", "known_error": "These weren't themselves checked against measurements. In 356 oxide cells both constants were a median 2% above those of a method in VASP, whose static constant erred by about 25% against measured oxides. That one was 1.6 to 1.8 times too high for five of nine films with much La or Zr, and only 0.4 to 0.6 of the four highest measured constants, those of Nb₂O₅, SrTa₂O₆, LaLuO₃ and a bismuth borate.", "electronic_dielectric_constant": 3.16, "static_dielectric_constant": 12.6, "mean_born_charges_e": {"Al": 2.58, "Ba": 2.66, "Hf": 4.22, "O": -2.07}}, "run_times": ["r²SCAN+rVV10 relaxation, perturbation theory with a field and Allen–Feldman sums in our DFT code, 6 runs (103 to 105 atoms): 641 to 983 s each on 16 vCPUs (AMD EPYC, Intel Xeon)."]}